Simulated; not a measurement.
{"material": "amorphous Co₅₇Cr₃₀B₁₃", "nominal_atomic_percent": {"B": 13.0, "Co": 57.0, "Cr": 30.0}, "how_its_cells_were_made": "The learned potential PET-OMat-S 1.0 cooled 4 melts of about 100 atoms (starting temperature 2500 to 2600 K) at 68 to 210 K/ps, with its pressure corrected to DFT's, to 45% of their starting temperature, and then to 300 K in a few ps. VASP, in r²SCAN at one k-point, with collinear spin from a ferromagnetic start, then relaxed each glass's atoms and volume at 0 K. So fast a quench leaves more disorder than a real glass has, and the composition may really crystallise or unmix.", "cell": "Number 1 of 4. One cell's values scatter about the glass's.", "atoms_in_the_cell": {"B": 13, "Co": 57, "Cr": 30}, "structure": {"method": "A learned potential's quench, relaxed in r²SCAN by VASP.", "cubic_cell_side_angstrom": 10.277, "positions_angstrom": {"B": [[0.64, 8.69, 6.71], [4.05, 3.77, 8.44], [3.55, 3.58, 2.3], [8.7, 0.39, 5.83], [9.16, 0.79, 9.37], [4.49, 4.78, 5.19], [4.48, 1.43, 4.63], [6.19, 0.15, 7.41], [9.56, 6.73, 4.13], [3.8, 8.61, 5.8], [1.4, 0.78, 1.46], [0.91, 6.02, 7.94], [8.38, 5.5, 3.78]], "Co": [[3.73, 9.92, 4.09], [7.65, 8.17, 8.7], [10.14, 9.58, 2.08], [0.4, 1.63, 8.1], [7.53, 2.21, 10.17], [5.45, 3.27, 1.55], [5.69, 0.58, 3.14], [8.01, 1.38, 7.62], [1.93, 8.79, 5.23], [9.61, 1.23, 1.01], [1.85, 3.98, 8.83], [1.49, 2.13, 10.22], [3.87, 2.46, 10.07], [9.62, 5.89, 2.03], [10.16, 4.43, 7.46], [2.58, 1.25, 5.38], [5.63, 8.2, 10.2], [7.09, 0.0, 9.31], [9.25, 2.58, 6.13], [4.44, 0.24, 6.42], [9.14, 8.94, 10.25], [5.42, 4.75, 7.19], [8.19, 3.43, 4.2], [0.55, 2.6, 4.4], [2.28, 9.09, 1.83], [5.72, 5.81, 0.81], [8.04, 4.62, 0.3], [7.88, 4.05, 8.13], [4.62, 9.35, 1.71], [7.3, 1.96, 2.3], [8.65, 5.15, 5.81], [5.58, 0.98, 0.63], [0.72, 8.0, 8.68], [1.42, 2.98, 6.46], [6.43, 5.29, 4.7], [0.73, 7.56, 0.88], [6.91, 3.32, 6.16], [0.89, 10.03, 9.93], [7.1, 4.8, 2.4], [5.69, 8.76, 5.05], [3.77, 7.12, 1.15], [9.55, 9.73, 7.81], [0.96, 7.57, 3.34], [7.36, 9.75, 1.45], [4.69, 0.04, 8.92], [7.74, 7.33, 4.73], [7.53, 9.17, 6.53], [8.74, 7.94, 2.6], [0.43, 0.56, 5.92], [0.55, 4.59, 0.48], [5.75, 2.08, 8.1], [3.1, 8.44, 9.56], [3.1, 0.29, 0.23], [4.64, 6.7, 5.76], [0.23, 4.85, 4.0], [7.75, 7.12, 0.7], [9.6, 3.06, 9.49]], "Cr": [[4.56, 5.36, 2.96], [3.5, 4.61, 0.44], [9.69, 8.84, 4.92], [2.9, 4.97, 6.86], [0.63, 6.56, 5.84], [2.54, 5.95, 4.71], [1.3, 0.27, 3.61], [4.28, 2.85, 6.26], [3.44, 1.43, 2.44], [6.21, 7.49, 2.74], [7.65, 9.71, 3.94], [5.56, 3.1, 3.93], [3.62, 7.66, 3.55], [9.15, 1.11, 3.75], [9.19, 7.19, 7.14], [4.31, 6.1, 8.96], [2.21, 9.89, 7.63], [6.6, 1.08, 5.46], [5.12, 8.36, 7.65], [2.63, 7.33, 7.22], [2.09, 5.49, 2.24], [2.01, 6.26, 9.68], [9.29, 3.37, 2.08], [5.84, 3.93, 9.59], [6.84, 6.64, 6.69], [6.74, 6.11, 8.93], [2.97, 1.76, 7.99], [2.87, 3.55, 4.31], [1.39, 3.01, 2.16], [9.49, 6.15, 9.46]]}}, "density": {"method": "The volume that VASP's r²SCAN gave after the learned potential's quench.", "known_error": "Against 31 measured amorphous metals it was 3% high on average, and its root-mean-square error in a change was 9%.", "g_per_cm3": 7.74}}